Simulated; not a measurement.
{"formula": "CsCuCdS2", "space_group": "Cmme", "property": "electric field gradients and quadrupole couplings", "method": {"name": "r²SCAN+rVV10", "program": "dft", "known_error": "In our tests on 74 crystals, 83 quadrupole couplings of various elements lay typically 10% from the measured ones, and within 25% four times in five, though small ones can be far off."}, "notes": ["The gradients are for atoms at rest. Vzz is the tensor's principal value of largest size. A coupling is the size of eQVzz/h, for the isotope's tabulated quadrupole moment Q (Stone, IAEA, INDC(NDS)-0833, 2021).", "The remaining notes are on the crystal's structure and ground state.", "r²SCAN+rVV10 puts Cu's and Ag's filled d levels too high, so such a compound's gap is typically 0.6 to 1.1 eV too narrow, and can close."], "values": {"sites": {"Cs": {"Vzz_1e21_V_per_m2": 4.7, "asymmetry": 0.24, "isotope": "133Cs", "quadrupole_coupling_size_MHz": 0.389, "highest_NQR_line_MHz": 0.083}, "Cu": {"Vzz_1e21_V_per_m2": -11.3, "asymmetry": 0.32, "Vzz_axis": "towards a neighbouring S", "isotope": "63Cu", "quadrupole_coupling_size_MHz": 59.9, "highest_NQR_line_MHz": 30.4}, "Cd": {"Vzz_1e21_V_per_m2": 2.72, "asymmetry": 0.3}, "S": {"Vzz_1e21_V_per_m2": 1.87, "asymmetry": 0.41, "isotope": "33S", "quadrupole_coupling_size_MHz": 3.14, "highest_NQR_line_MHz": 1.62}}}, "structure": {"cell": {"a": 6.429, "b": 14.149, "c": 5.778}, "sites": [["Cs", "4g", 0, 0.25, 0.2408], ["Cu", "4c", 0, 0, 0], ["Cd", "4b", 0.25, 0, 0.5], ["S", "8m", 0, 0.1059, 0.7353]], "relaxed_in": "r²SCAN+rVV10", "starting_structure": "a calculated one, made by putting other elements into a structure from the Materials Project or the Crystallography Open Database and relaxing it with the learned potential PET-OMat"}, "ground_state": {"method": "r²SCAN+rVV10", "program": "dft", "energy_above_hull_meV_per_atom": 2, "magnetic_order": "none"}, "notes_on_the_results": {"notes": ["By Löwdin's projections, Cu's d orbitals hold 9.77 electrons, and dxy + dx²−y² − (dxz + dyz)/2 − dz² is +0.17, with z along the axis of Vzz. These counts move charge from anions to cations, so they compare only between sites with like neighbours, and to about 0.03 electron. A positive imbalance makes Vzz more positive, but uneven p orbitals, which aren't counted, often outweigh it."]}, "run_times": {"this_property": ["r²SCAN+rVV10 single point with electric field gradients (10 atoms, 160 k-points): 12 s on 4 vCPUs (AMD EPYC).", "r²SCAN+rVV10 single point (10 atoms, 160 k-points): 16 s on 4 vCPUs (AMD EPYC).", "Together these used 1.9 vCPU-minutes."]}}